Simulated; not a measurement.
{"formula": "Tl3U2PuTe6", "space_group": "C2/m", "property": "altermagnetism and spin splitting", "method": {"name": "r²SCAN+rVV10", "program": "dft", "known_error": "Its classing of a given order agreed with a second analysis for all 137 antiferromagnets in our tests, so it is as sure as the calculated order and structure."}, "notes": ["The values leave out spin–orbit coupling.", "The remaining notes are on the crystal's structure and ground state.", "A partly filled 5f shell has several states in r²SCAN, and a calculation can end in one that is up to 0.1 eV per atom above the lowest, with another gap and another ranking of the magnetic orders.", "The moments on uranium and plutonium are the spins alone, without the orbital moment, which opposes the spin and is usually as large or larger. The real moments on uranium and plutonium, and their order, may be quite different, or they may vanish. With five 5f electrons plutonium's real moment is about 1 μB at most, and with six it is zero, so a larger spin here doesn't mean a larger real moment.", "The ground state leaves out spin–orbit coupling, which may narrow or close its gap.", "r²SCAN+rVV10 can choose the wrong magnetic order, or give one to a crystal that really has none."], "caution": "The crystal's structure or ground state is in some doubt; see the notes after the results.", "values": {"is_altermagnet": false, "largest_spin_moment_within_a_sphere_μB": 5.11}, "structure": {"cell": {"a": 7.779, "b": 13.416, "c": 8.552, "beta": 107.43}, "sites": [["Tl", "2a", 0, 0, 0], ["Tl", "4g", 0, 0.3333, 0], ["U", "4h", 0, 0.1668, 0.5], ["Pu", "2d", 0, 0.5, 0.5], ["Te", "4i", 0.2397, 0, 0.721], ["Te", "8j", 0.2414, 0.3332, 0.7218]], "relaxed_in": "r²SCAN+rVV10", "starting_structure": "a calculated one from the Alexandria database"}, "ground_state": {"method": "r²SCAN+rVV10", "program": "dft", "energy_above_hull_meV_per_atom": 0, "magnetic_order": "antiferromagnetic"}, "notes_on_the_results": {"notes": ["In the calculated order, spins are parallel out to 7.78 Å, and opposed in all of the Pu–Pu pairs at 8.55 Å and in all of the U–U pairs at 8.56 Å. The real crystal's pattern can be another.", "It isn't an altermagnet, since a translation takes one spin's atoms to the other's, which makes the two spins' bands the same at every k-point. None of the orders that were searched is one.", "The remaining notes are on the crystal's structure and ground state.", "In r²SCAN+rVV10, a gap as narrow as this crystal's is often half the real one, or less."]}}